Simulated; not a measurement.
{"formula": "CaMnAl4SiO3(PO4)3(OH)5", "space_group": "C2/m", "property": "magnetic ground state among collinear orders", "method": {"name": "r²SCAN+U (U = 1.7 eV on Mn)", "program": "dft", "known_error": "On oxides and halides with a U in our tests, it told rightly whether a magnet has a net moment or is an antiferromagnet in 158 of 184, missed measured ordered moments by 0.3 μB on average, and gave an order to 10 of 11 that really have none. Its competing phases and elements may have used any of our builds. Put on one zero, their energies agreed within 0.13 meV per atom in nine of ten, but about one magnetic run in fifty ended in another state."}, "notes": ["The moments are spins alone, and a site's is that within a sphere whose radius is about 0.4 of its atom's shortest bond.", "In our tests on oxides of divalent Mn or Ni, the gap in r²SCAN with a U was mostly too narrow, by up to 1.8 eV."], "caution": "Some of these results are doubtful; see the notes after them.", "structure": {"cell": {"a": 17.171, "b": 11.471, "c": 7.319, "beta": 113.78}, "sites": [["Ca", "4g", 0, 0.2424, 0], ["Mn", "4i", 0.2134, 0, 0.9474], ["Al", "8j", 0.1176, 0.3714, 0.7707], ["Al", "8j", 0.1322, 0.1337, 0.4978], ["H", "4i", 0.173, 0, 0.3024], ["H", "4i", 0.31, 0, 0.6263], ["H", "4i", 0.3614, 0, 0.9374], ["H", "8j", 0.046, 0.2903, 0.4536], ["Si", "4i", 0.4479, 0, 0.6628], ["P", "4i", 0.0337, 0, 0.7669], ["P", "8j", 0.2097, 0.2457, 0.194], ["O", "4i", 0.0929, 0, 0.6462], ["O", "4i", 0.0957, 0, 0.9849], ["O", "4i", 0.1776, 0, 0.4383], ["O", "4i", 0.3473, 0, 0.0564], ["O", "4i", 0.3674, 0, 0.7298], ["O", "4i", 0.4056, 0, 0.418], ["O", "8j", 0.0043, 0.3835, 0.7548], ["O", "8j", 0.0228, 0.1094, 0.2828], ["O", "8j", 0.0885, 0.2585, 0.5779], ["O", "8j", 0.1384, 0.2684, 0.9863], ["O", "8j", 0.1639, 0.2241, 0.3307], ["O", "8j", 0.2306, 0.1474, 0.7391], ["O", "8j", 0.2376, 0.3617, 0.8151]], "relaxed_in": "r²SCAN+U (U = 1.7 eV on Mn)", "starting_structure": "a calculated one from the Materials Project"}, "values": {"magnetic_order": "antiferromagnetic", "kind_of_order_is_decided_in_this_method": true, "net_moment_μB_per_formula_unit": 0.0, "site_moments_μB": {"Mn": [4.22, -4.22]}, "list_of_orders": [{"order": "the ground state's order (spins opposed in all of the Mn–Mn pairs at 5.86 Å, none at 7.32 Å and all at 7.61 Å)", "energy_meV_per_magnetic_atom": -1.0}, {"order": "spins opposed in all of the Mn–Mn pairs at 5.86 Å, all at 7.32 Å and none at 7.61 Å", "energy_meV_per_magnetic_atom": -1.0}, {"order": "spins opposed in all of the Mn–Mn pairs at 5.86 Å, all at 7.32 Å and all at 7.61 Å", "energy_meV_per_magnetic_atom": -1.0}, {"order": "spins opposed in all of the Mn–Mn pairs at 5.86 Å, none at 7.32 Å and none at 7.61 Å", "energy_meV_per_magnetic_atom": -1.0}, {"order": "parallel spins", "energy_meV_per_magnetic_atom": 0}]}, "ground_state": {"method": "r²SCAN+U", "program": "dft", "energy_above_hull_meV_per_atom": 0}, "notes_on_the_results": {"notes": ["By their coarse meshes of k-points, the list's energies can be several meV off.", "Spins are opposed in all of the Mn–Mn pairs at 5.86 Å and in none at 7.32 Å. The spins form alternating (110) layers, 4.0 to 5.3 Å apart.", "This is the lowest state found from 12 collinear starts. The list's distances and energies, per Mn, are from rougher runs with fewer k-points, on the structure relaxed from parallel spins. With the full k-points, and relaxed only where that promised a gain, this state lies 1.0 meV per Mn below parallel spins. Relaxing this order promised next to no gain, so its structure is the one to which the parallel start relaxed. The list leaves out further states, from −0.5 up."]}}